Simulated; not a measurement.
{"formula": "HfNiRhZn", "space_group": "I-4m2", "property": "relaxed structure and formation energy", "method": {"name": "r²SCAN", "program": "dft", "known_error": "On alloys and other crystals with few anions or none in our tests, it missed measured formation enthalpies by 0.05 eV per atom and volumes by 1.5% on average. Its competing phases and elements may have used any of our builds. Put on one zero, their energies agreed within 0.13 meV per atom in nine of ten, but about one magnetic run in fifty ended in another state."}, "notes": ["A learned potential took the relaxation's first steps, and DFT finished it. No distortion of lower symmetry was looked for, except any that an order of spins or orbitals brings, so the crystal may be unstable against one.", "The values with spin–orbit coupling rest on a further run, with no atom moved. All the others leave it out.", "The hull is built from a list of measured and predicted phases of these elements, in the same method. Most of those were relaxed by a learned potential and then loosely by DFT, which in a few left the potential's cell as it was.", "In our tests the cohesive energies of 22 transition metals missed by 0.4 eV per atom on average, and a compound carries its elements' errors in proportion.", "The states at the Fermi level are averaged over about 0.1 eV.", "The formation energy is relative to hcp Hf, ferromagnetic fcc Ni, fcc Rh and hcp Zn.", "Our list of phases has no other structure of this formula, so none was compared."], "values": {"formation_energy_eV_per_atom": -0.622, "energy_above_hull_meV_per_atom": 46, "cohesive_energy_eV_per_atom": 5.1, "band_gap_eV": 0.0, "states_at_fermi_level_per_eV_per_atom": 0.31, "unenhanced_sommerfeld_coefficient_mJ_per_K2_per_mol_of_atoms": 0.73, "density_g_per_cm3": 11.68, "volume_Å3_per_atom": 14.41, "magnetic_order": "none", "formation_energy_with_spin_orbit_eV_per_atom": -0.626, "band_gap_with_spin_orbit_eV": 0.0, "states_at_fermi_level_with_spin_orbit_per_eV_per_atom": 0.31, "dimensions_of_bonding": 3, "is_polar": false, "nearest_neighbours_Å": {"Hf–Ni": 2.68, "Hf–Rh": 2.68, "Ni–Zn": 2.68}, "neighbours": {"Hf": "4 Ni at 2.68 Å, 4 Rh at 2.68 Å and 4 Zn at 2.87 Å [cuboctahedron]", "Ni": "4 Hf at 2.68 Å, 4 Zn at 2.68 Å and 4 Rh at 2.87 Å [cuboctahedron]", "Rh": "4 Hf at 2.68 Å, 4 Zn at 2.68 Å and 4 Ni at 2.87 Å [cuboctahedron]", "Zn": "4 Ni at 2.68 Å, 4 Rh at 2.68 Å and 4 Hf at 2.87 Å [cuboctahedron]"}, "lowest_mixture_of_other_formulas": [{"formula": "HfNi2Zn", "space_group": "P6_3/mmc", "share_of_atoms": 0.5, "formation_energy_eV_per_atom": -0.435, "structure_is_from": "OQMD"}, {"formula": "HfRh2Zn", "space_group": "Fm-3m", "share_of_atoms": 0.5, "formation_energy_eV_per_atom": -0.9, "structure_is_from": "the Materials Project"}], "energy_above_that_mixture_meV_per_atom": 46}, "structure": {"cell": {"a": 4.062, "c": 6.988}, "sites": [["Hf", "2a", 0, 0, 0], ["Ni", "2c", 0, 0.5, 0.25], ["Rh", "2d", 0, 0.5, 0.75], ["Zn", "2b", 0, 0, 0.5]], "relaxed_in": "r²SCAN", "before_relaxation": {"source": "a calculated one from the Alexandria database", "space_group": "I-4m2", "cell": {"a": 4.103, "c": 7.045}, "sites": [["Hf", "2a", 0, 0, 0], ["Ni", "2c", 0, 0.5, 0.25], ["Rh", "2d", 0, 0.5, 0.75], ["Zn", "2b", 0, 0, 0.5]]}}, "notes_on_the_results": {"notes": ["No lower state came from starting with parallel or opposed spins."]}, "run_times": {"relaxation_and_ground_state": ["The learned potential PET-OMat, first guess at the structure, which DFT may not use (4 atoms): 9 s on 4 vCPUs (Intel Xeon).", "r²SCAN single point, 8 runs: from 7 s (4 atoms, 576 k-points, light settings) to 36 s (8 atoms, 288 k-points, spin-polarised, light settings) on 4 vCPUs (AMD EPYC), summing to 2.3 min.", "r²SCAN relaxation (4 atoms, 9×9×9 k-mesh, 5 steps): 15 s on 4 vCPUs (AMD EPYC).", "r²SCAN relaxation (4 atoms, 3,888 k-points, 5 steps): 17 s on 16 vCPUs (AMD EPYC).", "r²SCAN single point with band energies (4 atoms, 800 k-points, bands at 301 k-points): 23 s on 4 vCPUs (AMD EPYC).", "r²SCAN single point with density of states (4 atoms, 14×14×14 k-mesh): 26 s on 4 vCPUs (AMD EPYC).", "r²SCAN+SOC single point with density of states (4 atoms, 14×14×14 k-mesh): 25 s on 16 vCPUs (AMD EPYC).", "Together these used 25 vCPU-minutes."]}}